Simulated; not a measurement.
{"formula": "Y3Ru2Ge3", "space_group": "Cmcm", "property": "electric field gradients and quadrupole couplings", "method": {"name": "r²SCAN", "program": "dft", "known_error": "In our tests on 74 crystals, 83 quadrupole couplings of various elements lay typically 10% from the measured ones, and within 25% four times in five, though small ones can be far off."}, "notes": ["The gradients are for atoms at rest. Vzz is the tensor's principal value of largest size. A coupling is the size of eQVzz/h, for the isotope's tabulated quadrupole moment Q (Stone, IAEA, INDC(NDS)-0833, 2021). A site's number counts its element's sites in the structure's order."], "caution": "Some of these results are doubtful; see the notes after them.", "values": {"sites": {"Y1": {"Vzz_1e21_V_per_m2": 6.4, "asymmetry": 0.86}, "Y2": {"Vzz_1e21_V_per_m2": -3.89, "asymmetry": 0.47}, "Ru": {"Vzz_1e21_V_per_m2": -5.65, "asymmetry": 0.59, "isotope": "101Ru", "quadrupole_coupling_size_MHz": 62.8, "highest_NQR_line_MHz": 17.8}, "Ge1": {"Vzz_1e21_V_per_m2": -3.84, "asymmetry": 0.51, "Vzz_axis": "along a", "isotope": "73Ge", "quadrupole_coupling_size_MHz": 18.2, "highest_NQR_line_MHz": 2.97}, "Ge2": {"Vzz_1e21_V_per_m2": 8.07, "asymmetry": 1.0, "isotope": "73Ge", "quadrupole_coupling_size_MHz": 38.2, "highest_NQR_line_MHz": 5.82}}}, "structure": {"cell": {"a": 4.248, "b": 10.845, "c": 13.95}, "sites": [["Y", "4c", 0, 0.1457, 0.25], ["Y", "8f", 0, 0.4208, 0.1125], ["Ru", "8f", 0, 0.2863, 0.5819], ["Ge", "4c", 0, 0.8345, 0.25], ["Ge", "8f", 0, 0.1181, 0.0406]], "relaxed_in": "r²SCAN", "starting_structure": "a calculated one from the Open Quantum Materials Database"}, "ground_state": {"method": "r²SCAN", "program": "dft", "energy_above_hull_meV_per_atom": 5, "magnetic_order": "none"}, "notes_on_the_results": {"notes": ["By Löwdin's projections, Ge1's p orbital along the axis of Vzz holds 1.13 electrons, and the two across it 1.08 each on average; Ge2's p orbital along the axis of Vzz holds 0.91 electrons, and the two across it 1.03 each on average. These counts move charge from anions to cations, so they compare only between sites with like neighbours, and to about 0.03 electron. In our tests an imbalance of under 0.2 electron followed the gradient poorly.", "At Y1, Y2 and Ru, a coarser mesh of k-points may change the gradient by up to a quarter, or by 0.04 × 10²¹ V/m² where it is small.", "Where the asymmetry is near 1, Vzz's sign and axis say little."]}, "run_times": {"this_property": ["r²SCAN single point with electric field gradients, 2 runs (16 atoms): 12 s (288 k-points) and 23 s (648 k-points) on 16 vCPUs (AMD EPYC).", "r²SCAN single point (16 atoms, 288 k-points): 18 s on 16 vCPUs (AMD EPYC).", "Together these used 14 vCPU-minutes."]}}